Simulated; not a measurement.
{"formula": "ScAlWO6", "space_group": "P-31c", "property": "band gap", "method": {"name": "HSE06, without phonons or spin–orbit coupling, but for the values that name the coupling", "program": "dft"}, "notes": ["HSE06's band edges were sought on its k-mesh, at points where the ground state's bands lie at or near their edges, and where its own levels pointed to a narrower gap. So a place that symmetry doesn't fix is usually taken from those bands, and is only rough.", "The change that spin–orbit coupling makes to the gap is from HSE06 made self-consistent with it.", "Coordinates of k are in the reciprocal axes of the conventional cell."], "values": {"band_gap_eV": 4.38, "gap_type": "indirect, but nearly direct", "valence_top_at": "near k = (0.18, 0, 0)", "conduction_bottom_at": "M", "least_direct_gap_eV": 4.41, "least_direct_gap_at": "Γ", "band_gap_with_spin_orbit_eV": 4.3, "least_direct_gap_with_spin_orbit_eV": 4.32}, "structure": {"cell": {"a": 4.943, "c": 9.129}, "sites": [["Sc", "2b", 0, 0, 0], ["Al", "2c", "1/3", "2/3", 0.25], ["W", "2d", "2/3", "1/3", 0.25], ["O", "12i", 0.0024, 0.3542, 0.1363]], "relaxed_in": "r²SCAN", "starting_structure": "a calculated one from the Alexandria database"}, "ground_state": {"method": "r²SCAN", "program": "dft", "energy_above_hull_meV_per_atom": 44, "band_gap_eV": 3.32, "band_gap_with_spin_orbit_eV": 3.23, "magnetic_order": "none"}, "notes_on_the_results": {"on_the_method": {"known_error": "In our tests on 35 oxides of early transition metals to which it gave over 4 eV, HSE06's gap was always wider than the measured one, mostly an edge of absorption, by 1.0 eV on average."}}, "run_times": {"this_property": ["HSE06 single point with band energies, 2 runs (18 atoms, 32 k-points): 17 s (bands at 2 k-points) and 22 s (bands at 1 k-point) on 16 vCPUs (AMD EPYC).", "HSE06+SOC single point with band energies (18 atoms, 32 k-points, bands at 1 k-point): 2.1 min on 16 vCPUs (AMD EPYC).", "Together these used 44 vCPU-minutes."]}}